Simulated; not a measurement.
{"formula": "Na4Al3Si3O12I", "space_group": "P-43n", "property": "electric field gradients and quadrupole couplings", "method": {"name": "r²SCAN", "program": "dft", "known_error": "In our tests on 74 crystals, 83 quadrupole couplings of various elements lay typically 10% from the measured ones, and within 25% four times in five, though small ones can be far off."}, "notes": ["The gradients are for atoms at rest. Vzz is the tensor's principal value of largest size. A coupling is the size of eQVzz/h, for the isotope's tabulated quadrupole moment Q (Stone, IAEA, INDC(NDS)-0833, 2021).", "Spin–orbit coupling is left out, which can move the gradients at and beside I. In our tests it moved some heavy elements' by next to nothing, and Bi's in Bi₂Se₃ by over half.", "The remaining notes are on the crystal's structure and ground state.", "The gap in r²SCAN is typically 20 to 30% too narrow, by our tests.", "With spin–orbit coupling a gap in r²SCAN is usually too narrow, so it needn't be nearer the real one than the gap without."], "caution": "The crystal's structure or ground state is in some doubt; see the notes after the results.", "values": {"sites": {"Na": {"Vzz_1e21_V_per_m2": 0.68, "asymmetry": 0.0, "isotope": "23Na", "quadrupole_coupling_size_MHz": 1.71, "highest_NQR_line_MHz": 0.854}, "Al": {"Vzz_1e21_V_per_m2": -0.21, "asymmetry": 0.0, "Vzz_axis": "along ⟨100⟩", "isotope": "27Al", "quadrupole_coupling_size_MHz": 0.755, "highest_NQR_line_MHz": 0.226}, "Si": {"Vzz_1e21_V_per_m2": 0.39, "asymmetry": 0.0}, "O": {"Vzz_1e21_V_per_m2": 6.06, "asymmetry": 0.24, "isotope": "17O", "quadrupole_coupling_size_MHz": 3.75, "highest_NQR_line_MHz": 1.11}, "I": {"Vzz_1e21_V_per_m2": 0.0}}}, "structure": {"cell": {"a": 9.005}, "sites": [["Na", "8e", 0.199, 0.199, 0.199], ["Al", "6c", 0.25, 0.5, 0], ["Si", "6d", 0.25, 0, 0.5], ["O", "24i", 0.0522, 0.3584, 0.6514], ["I", "2a", 0, 0, 0]], "relaxed_in": "r²SCAN", "starting_structure": "a measured one from the Crystallography Open Database"}, "ground_state": {"method": "r²SCAN", "program": "dft", "energy_above_hull_meV_per_atom": 0, "magnetic_order": "none"}, "notes_on_the_results": {"notes": ["Among the atoms of Al, Vzz lies along 3 different directions.", "By Löwdin's projections, Al's p orbital along the axis of Vzz holds 0.38 electrons, and the two across it 0.40 each on average. These counts move charge from anions to cations, so they compare only between sites with like neighbours, and to about 0.03 electron. In our tests an imbalance of under 0.2 electron followed the gradient poorly.", "The remaining notes are on the crystal's structure and ground state.", "The ground state's band edges weren't searched for again with spin–orbit coupling, so its gap with that may be too wide."]}, "run_times": {"this_property": ["r²SCAN single point with electric field gradients (46 atoms, 54 k-points): 14 s on 16 vCPUs (AMD EPYC).", "r²SCAN single point (46 atoms, 54 k-points): 25 s on 16 vCPUs (AMD EPYC).", "Together these used 10 vCPU-minutes."]}}